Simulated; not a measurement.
{"material": "amorphous SiO₂/largely crystalline HfO₂ with an oxide layer of Sn, at 10.9×10¹⁴ cations/cm²", "family": "thinner and thicker dipole layers between amorphous silica and largely crystalline hafnia", "design": {"dopant": "Sn", "codopant": null, "share": 50, "cations": 12}, "added_cations_1e14_per_cm2": {"Sn": 10.88}, "method": "Learned potentials made this structure. NEP89 quenched the two films, and PET-MAD relaxed them, and then, with every mass set to 25 u, melted the middle of the stack at 5000 K, held it at 3200 K for 4.5 ps, cooled it to 1400 K in 9 ps and then to 100 K, and relaxed it. r²SCAN at 500 eV (PAW, Γ point, dipole correction) then relaxed it for up to 12 steps, towards 0.12 eV/Å. Atoms tagged 0 stayed where the potentials put them, and those tagged 2 moved as one body. The undoped stacks' and crystalline oxides' values were calculated beforehand in the DFT code, with the same PAW files. A threshold shift is the vacuum step of a blank, which is the same stack with a layer of HfO₂, less this stack's. The blank's layer has as many cations as this one. What HSE06 adds to the blank is taken from a blank with eight. No cell was tested for whether bonds still join the silica to the hafnia.", "check_against_measurements": "At this dose the method failed its check. With La, Al and Y, mean shifts from the blank were 0.37 V off, where predicting no shift gives 0.29, though the three came out in the measured order. From the stack with no layer, which wasn't the check's zero, they were 0.20 V off. The measured values were interpolated or scaled from other doses, and the other elements and quantities are unchecked at this one. No measured shift was compared for Sn.", "limits": "There is no silicon channel, gate metal or fixed charge, and the layer was put at the interface by hand. The potentials have no explicit long-range electrostatics. PET-MAD's energies favour large dipoles more than r²SCAN's do, so it probably exaggerates differences between layers. The slab's free faces can set its gap. The melt's height is fixed by an assumed volume for each oxide, which the added thickness mostly repeats.", "note": "This is one small glass. Its step scatters from glass to glass by 0.6 to 1.2 V, depending on the layer, so only the mean of many is a prediction. A state's shares are as the DFT code divides it among the atoms, and another division would give other shares.", "zero_of_the_shifts": "The blank only adds HfO₂ to HfO₂, which should shift nothing, yet its vacuum step lies 0.41 ± 0.05 V from that of the stack with no layer, for an unknown cause. So the zero of these shifts is unsure by about that much, and those from the blank were mostly more negative than the measured ones.", "threshold_shift_of_all_cells_V": {"mean": 0.073, "standard_error": 0.07, "cells": 122, "mean_from_the_stack_with_no_layer": 0.473}, "r2SCAN": {"vacuum_step_hafnia_less_silica_eV": -1.687, "slab_gap_eV": 2.519, "highest_filled_state_shares": {"O": 0.97, "Si": 0.0, "Hf": 0.01, "Sn": 0.02}, "lowest_empty_state_shares": {"O": 0.61, "Si": 0.03, "Hf": 0.02, "Sn": 0.35}, "threshold_shift_V": 0.987, "largest_force_left_eV_per_angstrom": 0.117, "dopants": {"Sn": {"effective_coordination_number": 5.17, "oxygen_bond_angstrom": 2.035, "share_of_its_oxygens_on_Si": 0.38, "share_of_its_oxygens_on_Hf": 0.48}}, "Si_O_Si_bridges": 40, "oxygens_on_one_Si": 17, "O_O_bonds": 0}, "structure_from_the_learned_potentials": {"cell_angstrom": [10.5, 10.5, 31.0], "elements": "O O O O O O Si Si O Si Si O Si Si O O O Si O O O O O Si O Si O O O O O O Si O O Si Si Si O Si O O O O Si O O O Si O O Si Si Si O Si O O O Si O Si O O O Si O O O Si O O O Hf O Hf O O Hf O O O O O Hf Hf O O O O O O Hf O Hf O O O O Hf O O O O O O Hf Hf Hf Hf O O Hf O O O Hf Hf O O O Hf O O O Hf Hf Hf O Hf O O O Hf Hf O O Hf O O O O O Hf O O O Sn O O O Sn Sn Sn O O O Sn O O O O Sn O Sn O O O O O O O O Sn O Sn O Sn Sn Sn", "tags": "010010110101110000001111100001100101110110010101000011100010001111111111211221122212122212112112111122211112121122222122212122222121121112112111111111111111111111111111111111111111", "positions_angstrom": [[6.141, 8.973, 7.514], [10.167, 3.419, 11.472], [9.391, 1.949, 9.274], [10.166, 5.298, 6.468], [0.824, 7.698, 10.06], [6.963, 2.756, 8.626], [8.313, 3.202, 9.399], [6.243, 9.672, 14.703], [1.742, 6.793, 5.696], [4.695, 8.649, 10.603], [8.683, 5.002, 7.074], [8.826, 0.23, 11.368], [8.73, 3.331, 12.221], [0.424, 7.728, 17.706], [5.403, 3.307, 6.669], [3.148, 7.397, 7.873], [1.824, 9.548, 8.197], [3.17, 6.574, 6.468], [3.683, 3.306, 8.646], [4.172, 9.455, 9.263], [6.313, 8.652, 10.956], [9.844, 10.339, 13.806], [8.919, 7.612, 11.32], [3.359, 3.602, 10.207], [4.358, 7.074, 10.386], [0.199, 6.823, 6.218], [8.494, 9.266, 6.79], [4.538, 7.1, 5.74], [6.724, 8.22, 5.219], [3.273, 2.285, 11.146], [4.542, 4.528, 10.838], [7.877, 6.436, 6.853], [0.592, 8.653, 8.784], [1.91, 4.363, 10.303], [10.077, 9.801, 9.267], [9.023, 0.402, 9.767], [0.056, 7.414, 11.464], [4.084, 3.992, 14.756], [7.638, 0.006, 9.028], [7.288, 7.418, 11.515], [5.764, 0.456, 15.52], [3.407, 5.007, 6.72], [8.854, 4.558, 8.647], [0.362, 5.279, 15.45], [5.357, 8.448, 6.157], [4.903, 5.205, 14.065], [4.016, 9.436, 6.499], [1.162, 1.045, 16.329], [8.147, 7.855, 6.008], [7.968, 3.675, 6.388], [6.979, 1.038, 6.681], [7.304, 10.127, 7.502], [2.727, 2.357, 12.688], [5.289, 5.773, 10.122], [8.481, 2.021, 13.15], [4.506, 4.257, 7.635], [0.11, 7.644, 7.62], [5.345, 5.358, 8.549], [6.783, 6.116, 10.653], [3.329, 9.028, 7.947], [9.567, 7.525, 5.24], [6.842, 2.643, 7.016], [7.764, 3.381, 10.925], [7.184, 10.185, 13.471], [3.836, 9.242, 11.842], [8.581, 0.398, 12.973], [3.891, 2.726, 13.74], [4.777, 6.862, 16.326], [7.03, 7.179, 13.081], [0.945, 4.397, 11.609], [0.752, 8.412, 12.527], [1.759, 3.675, 12.817], [10.374, 3.744, 25.779], [3.36, 9.44, 19.674], [10.145, 7.872, 21.337], [10.372, 10.435, 24.254], [5.122, 9.316, 23.967], [5.126, 5.68, 20.193], [5.326, 6.849, 21.762], [5.121, 6.594, 23.768], [5.123, 4.065, 23.958], [6.87, 3.745, 25.777], [1.826, 7.206, 16.672], [8.622, 9.32, 23.961], [5.052, 1.586, 21.616], [6.872, 5.183, 24.248], [10.374, 6.551, 25.719], [10.37, 1.301, 25.731], [5.1, 3.132, 20.154], [1.621, 9.315, 23.962], [10.359, 5.444, 22.191], [3.387, 5.758, 22.039], [1.621, 7.842, 25.351], [3.366, 0.311, 22.12], [3.382, 4.301, 20.356], [8.623, 4.07, 23.965], [8.418, 2.691, 19.534], [7.259, 10.258, 18.435], [5.003, 0.317, 19.955], [6.63, 9.513, 20.292], [5.13, 1.344, 23.77], [8.622, 6.597, 23.765], [3.369, 8.991, 25.781], [7.138, 7.868, 21.452], [2.013, 8.498, 20.892], [9.499, 8.306, 18.741], [8.031, 8.734, 17.399], [1.622, 2.596, 25.356], [8.669, 6.557, 21.663], [5.121, 7.844, 25.354], [8.537, 3.146, 16.361], [4.775, 8.482, 20.831], [10.374, 5.181, 24.248], [3.372, 6.548, 25.723], [1.626, 6.592, 23.765], [10.37, 8.992, 25.778], [3.372, 10.429, 24.253], [0.087, 9.549, 20.119], [6.871, 6.551, 25.722], [6.872, 8.993, 25.78], [8.623, 1.349, 23.77], [1.747, 1.593, 21.647], [1.624, 4.062, 23.961], [2.792, 4.397, 15.571], [3.373, 3.742, 25.778], [3.373, 5.181, 24.248], [8.621, 7.847, 25.35], [5.124, 2.597, 25.352], [3.374, 1.3, 25.722], [8.697, 1.452, 21.598], [1.618, 1.342, 23.773], [0.243, 6.155, 18.161], [6.473, 2.119, 17.719], [6.872, 10.435, 24.255], [10.474, 4.126, 19.915], [3.37, 2.876, 21.939], [0.556, 3.577, 17.963], [8.622, 2.597, 25.356], [1.526, 5.386, 20.29], [8.65, 5.178, 20.173], [6.876, 1.302, 25.73], [10.017, 8.296, 16.37], [7.014, 2.626, 21.734], [1.441, 6.782, 21.694], [1.29, 8.948, 18.433], [0.422, 5.891, 11.907], [3.796, 10.098, 17.442], [9.149, 4.645, 15.105], [6.589, 7.836, 18.568], [8.608, 10.25, 20.531], [3.381, 5.082, 18.339], [5.064, 6.434, 18.313], [3.382, 8.427, 16.395], [4.767, 1.303, 16.986], [1.872, 0.421, 19.896], [4.888, 8.7, 14.45], [3.34, 2.27, 17.864], [1.689, 5.137, 17.034], [8.779, 0.072, 16.471], [10.196, 0.868, 18.79], [5.096, 3.205, 15.834], [7.355, 5.523, 15.645], [5.954, 6.786, 14.654], [3.709, 7.869, 18.466], [6.906, 4.041, 20.241], [1.816, 2.92, 19.988], [2.024, 0.944, 13.002], [8.564, 4.561, 13.251], [6.854, 5.386, 22.108], [6.657, 0.143, 22.076], [6.517, 4.942, 18.309], [2.072, 9.276, 14.953], [10.286, 2.736, 21.433], [6.713, 3.864, 16.706], [7.067, 8.491, 15.564], [2.295, 9.512, 12.979], [0.079, 0.224, 22.036], [0.098, 10.1, 15.6], [8.42, 1.405, 17.943], [1.47, 1.707, 18.183]]}, "structure_after_r2SCAN": {"cell_angstrom": [10.5, 10.5, 31.0], "elements": "O O O O O O Si Si O Si Si O Si Si O O O Si O O O O O Si O Si O O O O O O Si O O Si Si Si O Si O O O O Si O O O Si O O Si Si Si O Si O O O Si O Si O O O Si O O O Si O O O Hf O Hf O O Hf O O O O O Hf Hf O O O O O O Hf O Hf O O O O Hf O O O O O O Hf Hf Hf Hf O O Hf O O O Hf Hf O O O Hf O O O Hf Hf Hf O Hf O O O Hf Hf O O Hf O O O O O Hf O O O Sn O O O Sn Sn Sn O O O Sn O O O O Sn O Sn O O O O O O O O Sn O Sn O Sn Sn Sn", "tags": "010010110101110000001111100001100101110110010101000011100010001111111111211221122212122212112112111122211112121122222122212122222121121112112111111111111111111111111111111111111111", "positions_angstrom": [[6.141, 8.973, 7.514], [10.229, 3.528, 11.401], [9.391, 1.949, 9.274], [10.166, 5.298, 6.468], [0.881, 7.714, 10.05], [6.963, 2.756, 8.626], [8.318, 3.204, 9.395], [6.402, 9.904, 14.716], [1.742, 6.793, 5.696], [4.705, 8.672, 10.602], [8.683, 5.002, 7.074], [8.892, 0.281, 11.36], [8.813, 3.439, 12.19], [0.631, 8.077, 17.676], [5.403, 3.307, 6.669], [3.148, 7.397, 7.873], [1.824, 9.548, 8.197], [3.17, 6.574, 6.468], [3.683, 3.306, 8.646], [4.172, 9.455, 9.263], [6.326, 8.709, 10.915], [10.006, 10.5, 13.77], [8.966, 7.671, 11.235], [3.395, 3.655, 10.202], [4.382, 7.093, 10.397], [0.199, 6.823, 6.218], [8.494, 9.266, 6.79], [4.538, 7.1, 5.74], [6.724, 8.22, 5.219], [3.289, 2.362, 11.165], [4.598, 4.549, 10.839], [7.877, 6.436, 6.853], [0.592, 8.653, 8.784], [1.979, 4.472, 10.304], [10.077, 9.801, 9.267], [9.03, 0.408, 9.756], [0.091, 7.486, 11.446], [4.245, 4.241, 14.678], [7.638, 0.006, 9.028], [7.337, 7.503, 11.453], [5.996, 0.717, 15.522], [3.407, 5.007, 6.72], [8.854, 4.558, 8.647], [0.5, 5.656, 15.406], [5.357, 8.448, 6.157], [5.054, 5.45, 13.967], [4.016, 9.436, 6.499], [1.317, 1.422, 16.229], [8.147, 7.855, 6.008], [7.968, 3.675, 6.388], [6.979, 1.038, 6.681], [7.304, 10.127, 7.502], [2.794, 2.507, 12.714], [5.32, 5.802, 10.117], [8.627, 2.14, 13.131], [4.506, 4.257, 7.635], [0.11, 7.644, 7.62], [5.345, 5.358, 8.549], [6.812, 6.173, 10.646], [3.329, 9.028, 7.947], [9.567, 7.525, 5.24], [6.842, 2.643, 7.016], [7.806, 3.429, 10.925], [7.313, 10.346, 13.45], [3.854, 9.258, 11.858], [8.714, 0.524, 12.955], [3.984, 2.944, 13.716], [4.93, 7.086, 16.255], [7.163, 7.36, 13.04], [0.999, 4.505, 11.593], [0.767, 8.529, 12.483], [1.785, 3.791, 12.825], [10.605, 4.26, 25.7], [3.584, 9.846, 19.569], [10.382, 8.339, 21.293], [10.603, 10.95, 24.174], [5.353, 9.832, 23.887], [5.354, 6.096, 20.122], [5.55, 7.298, 21.674], [5.353, 7.11, 23.688], [5.354, 4.581, 23.878], [7.101, 4.261, 25.697], [2.044, 7.535, 16.642], [8.853, 9.836, 23.882], [5.269, 2.038, 21.528], [7.103, 5.699, 24.168], [10.606, 7.066, 25.64], [10.601, 1.817, 25.651], [5.334, 3.565, 20.09], [1.852, 9.831, 23.883], [10.583, 5.932, 22.12], [3.624, 6.238, 21.966], [1.852, 8.358, 25.271], [3.594, 0.787, 22.037], [3.602, 4.739, 20.293], [8.854, 4.586, 23.886], [8.622, 3.087, 19.446], [7.492, 10.598, 18.38], [5.215, 0.756, 19.847], [6.852, 9.973, 20.258], [5.361, 1.86, 23.69], [8.853, 7.113, 23.685], [3.6, 9.506, 25.702], [7.364, 8.322, 21.371], [2.24, 8.944, 20.808], [9.726, 8.67, 18.717], [8.249, 9.054, 17.353], [1.853, 3.112, 25.276], [8.904, 7.018, 21.575], [5.352, 8.36, 25.274], [8.732, 3.432, 16.31], [4.998, 8.926, 20.748], [10.605, 5.697, 24.168], [3.604, 7.064, 25.644], [1.858, 7.108, 23.686], [10.601, 9.508, 25.698], [3.603, 10.945, 24.173], [0.31, 9.98, 20.044], [7.102, 7.067, 25.642], [7.104, 9.509, 25.7], [8.854, 1.865, 23.69], [1.969, 2.052, 21.549], [1.855, 4.578, 23.882], [2.962, 4.686, 15.49], [3.604, 4.258, 25.699], [3.604, 5.696, 24.169], [8.852, 8.363, 25.27], [5.355, 3.113, 25.272], [3.606, 1.816, 25.643], [8.945, 1.938, 21.496], [1.849, 1.858, 23.693], [0.463, 6.5, 18.139], [6.666, 2.441, 17.671], [7.103, 10.951, 24.175], [10.723, 4.592, 19.773], [3.58, 3.345, 21.863], [0.777, 3.952, 17.847], [8.854, 3.112, 25.277], [1.763, 5.817, 20.246], [8.881, 5.607, 20.096], [7.108, 1.818, 25.651], [10.219, 8.612, 16.342], [7.252, 3.09, 21.668], [1.672, 7.239, 21.626], [1.505, 9.321, 18.355], [0.467, 5.985, 11.936], [3.92, 10.466, 17.312], [9.346, 4.898, 15.02], [6.827, 8.14, 18.468], [8.834, 10.698, 20.488], [3.594, 5.458, 18.272], [5.293, 6.787, 18.232], [3.6, 8.746, 16.302], [4.976, 1.626, 16.936], [2.108, 0.844, 19.795], [5.024, 8.964, 14.491], [3.544, 2.64, 17.736], [1.907, 5.494, 16.945], [8.989, 0.397, 16.423], [10.413, 1.265, 18.727], [5.303, 3.486, 15.736], [7.544, 5.773, 15.556], [6.115, 7.01, 14.62], [3.989, 8.273, 18.369], [7.143, 4.479, 20.174], [2.051, 3.352, 19.873], [2.106, 1.092, 13.053], [8.671, 4.683, 13.212], [7.092, 5.855, 22.028], [6.864, 0.619, 21.99], [6.739, 5.279, 18.231], [2.201, 9.521, 14.9], [10.523, 3.218, 21.324], [6.898, 4.163, 16.649], [7.242, 8.726, 15.548], [2.286, 9.658, 12.917], [0.316, 0.71, 21.947], [0.299, 10.416, 15.566], [8.628, 1.756, 17.878], [1.684, 2.091, 18.078]]}, "run_times": ["melt and quench of 2 cells with the learned potential PET-MAD, 64 runs (180 atoms): 2,368 to 6,278 s each on 4 vCPUs (AMD EPYC, Intel Xeon).", "r²SCAN relaxation, 126 runs (180 atoms): 95 to 953 s each on 16 vCPUs (AMD EPYC, Intel Xeon).", "HSE06 single point, 4 runs (180 atoms): 495 to 912 s each on 16 vCPUs (AMD EPYC, Intel Xeon)."]}